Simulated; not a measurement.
{"formula": "ZrInBi", "space_group": "P4/nmm", "property": "electric field gradients and quadrupole couplings", "method": {"name": "r²SCAN+rVV10", "program": "dft", "known_error": "In our tests on 74 crystals, 83 quadrupole couplings of various elements lay typically 10% from the measured ones, and within 25% four times in five, though small ones can be far off."}, "notes": ["The gradients are for atoms at rest. Vzz is the tensor's principal value of largest size. A coupling is the size of eQVzz/h, for the isotope's tabulated quadrupole moment Q (Stone, IAEA, INDC(NDS)-0833, 2021, and for Bi arXiv:2503.19488). The gradients are calculated with harder PAW data than usual, which can change the gradients at elements other than Bi by about a tenth.", "Spin–orbit coupling is left out, which can move the gradients at and beside In and Bi. In our tests it moved some heavy elements' by next to nothing, and Bi's in Bi₂Se₃ by over half."], "caution": "Some of these results are doubtful; see the notes after them.", "structure": {"origin_choice": 2, "cell": {"a": 3.92, "c": 9.998}, "sites": [["Zr", "2c", 0.25, 0.25, 0.0932], ["In", "2c", 0.25, 0.25, 0.4188], ["Bi", "2c", 0.25, 0.25, 0.7871]], "relaxed_in": "r²SCAN+rVV10", "starting_structure": "a calculated one from the Alexandria database"}, "values": {"sites": {"Zr": {"Vzz_1e21_V_per_m2": 2.15, "asymmetry": 0.0, "isotope": "91Zr", "quadrupole_coupling_size_MHz": 9.16, "highest_NQR_line_MHz": 2.75}, "In": {"Vzz_1e21_V_per_m2": -7.08, "asymmetry": 0.0, "isotope": "115In", "quadrupole_coupling_size_MHz": 132, "highest_NQR_line_MHz": 22.0}, "Bi": {"Vzz_1e21_V_per_m2": 15.0, "asymmetry": 0.0, "Vzz_axis": "along c (towards a neighbouring Zr)", "isotope": "209Bi", "quadrupole_coupling_size_MHz": 153, "highest_NQR_line_MHz": 25.6}}}, "ground_state": {"method": "r²SCAN+rVV10", "program": "dft", "energy_above_hull_meV_per_atom": 87, "magnetic_order": "none"}, "notes_on_the_results": {"notes": ["By Löwdin's projections, Bi's p orbital along the axis of Vzz holds 1.13 electrons, and the two across it 1.17 each on average. These counts move charge from anions to cations, so they compare only between sites with like neighbours, and to about 0.03 electron. In our tests an imbalance of under 0.2 electron followed the gradient poorly.", "At Zr and In, a coarser mesh of k-points may change the gradient by up to a quarter, or by 0.04 × 10²¹ V/m² where it is small."]}, "run_times": {"this_property": ["r²SCAN+rVV10 single point with electric field gradients (6 atoms, 2,560 k-points, 800 eV cutoff): 31 s on 16 vCPUs (AMD EPYC).", "r²SCAN+rVV10 single point with electric field gradients (6 atoms, 1,280 k-points, 800 eV cutoff): 53 s on 4 vCPUs (AMD EPYC).", "r²SCAN+rVV10 single point (6 atoms, 588 k-points): 17 s on 4 vCPUs (AMD EPYC).", "Together these used 13 vCPU-minutes."]}}